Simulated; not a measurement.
{"property": "capture of carriers at a defect's level", "host": "crystalline InGaZnO₄, with Ga and Zn ordered in rows", "formula": "InGaZnO4", "space_group": "P2/m", "defect": "Li on a site of Zn next to a vacancy of In", "symbol": "Li_Zn–v_In", "level": "(0/-1)", "lies_on": "site 2 of In's 2 kinds (6 O at a mean 2.19 Å in the crystal)", "series": ["Capture at the levels of Li_Zn–v_In in crystalline InGaZnO₄, with Ga and Zn ordered in rows", "Capture at the (0/-1) level of Li_Zn in crystalline InGaZnO₄, with Ga and Zn ordered in rows, alone and with a neighbouring defect", "Capture at the (0/-1) level of v_In in crystalline InGaZnO₄, with Ga and Zn ordered in rows, alone and with a neighbouring defect"], "method": "Every value is calculated by DFT, and not measured, in our plane-wave PAW DFT code. Each is under its method's name: the screened hybrid HSE06; DD-r²SCAN, which is r²SCAN with a share of 1/ε∞ = 0.247 of unscreened exact exchange; the middle-range hybrid HISS; or plain r²SCAN, whose gap is too narrow. The cell has 168 sites, on r²SCAN's lattice, with one mean-value k-point and smooth cutoffs centred on 510 eV (HSE06 and HISS) and 540 eV (DD-r²SCAN and r²SCAN). Each charge's start came from a search of many sites, shapes and spins in r²SCAN and HSE06, on an earlier build. HSE06 relaxed those starts. To find two states that a downhill path joins, one charge's structure is then given the other charge and relaxed. Each method relaxed both states at those spins, and followed each along the line through the minima, with closed shells kept unpolarised. Lower electronic states were searched for at both minima's structures, and not at the other points. The points take a looser SCF tolerance than the default, which moved a test's energy by under 0.2 meV. Where the carrier leaves its orbital on the defect, the difference of the two curves is extended as a straight line. Levels have Kumagai and Oba's correction (Phys. Rev. B 89, 195205), and count from that method's own band edges. The ions beyond the cell are added, as a second vibration that a point charge displaces, to the relaxation energies, Huang–Rhys factors, light, barriers and cross-sections. Cross-sections follow Alkauskas, Yan and Van de Walle (Phys. Rev. B 90, 075202), on each method's anharmonic curves. All take HSE06's electron–phonon coupling with the bands within 26 meV of the edge, uncorrected for the cell's charge, and a point charge's Sommerfeld factor at HSE06's harmonic mean mass. That analysis is by our own code. There is no spin–orbit coupling, dispersion term, vibrational entropy or narrowing of the gap by vibrations.", "lab_check": {"result": "This kind missed most of the marks that were set before it was compared with measurements. Only its levels passed. The figures are HSE06's, mostly for Si, Ge and GaN, and no gate oxide or silicon nitride was checked.", "levels": "Passed in HSE06 and DD-r²SCAN, and missed in the other two. 55 of 57 were found, and missed by 0.13 eV on average (10% of the gap), and by up to 0.67. DD-r²SCAN's missed by 0.13, HISS's by 0.18 and r²SCAN's by 0.28. Differences within a host missed by 0.14 eV, which is 90% of their mean size, though those over 0.2 eV had the right sign in 93% of pairs. The only three in oxides (Ga₂O₃ and ZnO) were all about 0.4 eV too shallow (34 to 71% of their depth). HSE06's gaps of GaN and AlN are 8% too narrow, and the other hybrids' 5 to 16% too wide. Oxides' gaps may be further off.", "relaxation_energies": "Missed. 20 were too large by 0.17 eV on average (53% of the measured mean), as an offset and not a factor, and the other hybrids' were larger still. In GaN about 0.07 eV of that comes from how the measured ones are defined. Changes within a host were good to 28%, and those over 0.1 eV had the right sign in 96% of pairs. Ten phonon energies were 37% too low, largely as they leave out the ions beyond the cell.", "light": "Missed. All 16 energies were too low, by 0.45 eV on average (17%; DD-r²SCAN's missed by 12% and HISS's by 11%) and by up to 1.3 in ZnO, though changes over 0.2 eV within a host all had the right sign. Ten widths in GaN were within 11% on average, but their order was unreliable.", "cross_sections": "Missed badly. 30 of 44 got a value. The 16 that release under three times their relaxation energy were off by a median factor of 10, and by up to 10⁵. The other 14 were off by a median factor of about 6,000, and by up to 10¹⁰ or more, nearly all too low, as were all 7 at attractive centres.", "barriers": "Missed. The cross-sections' own had a value for only 11, which missed by 0.02 eV on average, or as much as their size. Of the 16 classical barriers on the curves, 8 were under 0.1 eV, and the rest were 0.12 to 2.3 eV. So a high barrier or a small cross-section here doesn't show that the real capture is slow."}, "known_error": "A random sample, of 69 levels of 25 defects, was repeated in HSE06 in a cell about twice as large, at one k-point. In gaps over 2 eV the levels moved by 0.3% of the gap on average, the relaxation energies by 1.5% of their mean and the barriers by 5% of theirs. In narrower gaps those were 1.3%, 7% and 27%, the last mostly in a few cases. Cross-sections typically moved under twofold, but at worst by over 10⁵ (in Ge). By the later, fuller set of those repeats, about one in nine distances between the minima, and one in seven Huang–Rhys factors, moved by 10% or more. Searching 26 crossings in all coordinates changed their barriers by about 20% of their mean, and lowered 5 by over 0.1 eV. In a small cell, VASP's HSE06 repeated 172 sums of the two relaxation energies to 0.3% of their mean in the wider gaps, and to 0.5% in the narrower. In one more it ended in another electronic state, and was 55% higher. A barrier that rests on an extended curve is rough. Searching 61 defects again, with three times the random moves, found a lower state at 7 of their 183 stable charges (4%).", "definitions": "Q is the mass-weighted distance along the straight line from the higher charge's minimum (x = 0) to the lower's (x = 1). A charge's relaxation energy is its energy at the other's structure above its own minimum. Its phonon energy is from the cell's curvature along Q about that minimum, and its Huang–Rhys factor counts the phonons in its relaxation. A barrier on the curves is the least classical energy at which the two states meet, with the carrier at its band's edge. Tunnelling or a crossing off the line can make a real activation energy far lower, and a repulsive centre's field adds to it. Marcus's is (released − λ)²/4λ, for the mean relaxation energy λ, where the two are within twofold. A capture is inverted if it releases more than the final charge's relaxation energy. Light's energies are vertical ones, between the level and that band's edge. They're given where they lie in the gap and both charges keep the carrier on the defect, and don't show that it glows. A width is at half height, for a Gaussian. It takes one vibration along the line for all those in the cell, and so is narrower than they would give wherever soft and stiff ones both take part. A cross-section is for direct capture by many phonons alone, into one final structure, and is the coefficient over √(3kT/m), with the density-of-states mass. It leaves out capture through excited or hydrogen-like states, other vibrations, Auger capture and light, so a real one can be far larger. The carrier is taken to be in its band, though many oxides trap holes by themselves. A host's atom between the sites, with an empty site beside it, has sometimes just swung aside by about 1 Å, with its bonds whole. A small v is a vacancy.", "notes_with_values_in_HSE06_unless_they_name_another_method": ["Some of these results are doubtful; see the notes after them."], "band_gap_eV": {"HSE06": 3.02, "DD-r²SCAN": 4.08, "HISS": 4.04, "r²SCAN": 1.79}, "level_above_valence_band_eV": {"HSE06": 1.03, "DD-r²SCAN": 1.71, "HISS": 1.62, "r²SCAN": 0.25}, "distance_between_the_minima_u½Å": {"HSE06": 3.0, "DD-r²SCAN": 3.1, "HISS": 3.19, "r²SCAN": 1.72}, "longest_move_of_an_atom_Å": {"HSE06": 0.2, "DD-r²SCAN": 0.21, "HISS": 0.22, "r²SCAN": 0.11}, "part_of_each_relaxation_energy_from_ions_beyond_the_cell_eV": 0.26, "states": [{"charge": 0, "net_spin_μB": 2, "structure_in_HSE06": "One O lies between the sites, with 1 O at 1.30 Å and 1 In at 2.26 Å. One Li lies 0.34 Å from a 5-fold site of Zn, with 4 O at 1.92 to 1.98 Å. A 4-fold site of O is empty, 1.90 Å from the O and 2.33 Å from the Li. A 6-fold site of In is empty, 1.66 Å from the O and 3.85 Å from the Li. The two empty sites are 2.15 Å apart. Those two atoms are 4.06 Å apart. Of the host's other atoms, these have drawn together: In–O from 3.38 to 2.24 Å.", "relaxation_is_a_rough_one_from_an_extended_curve_in": "HSE06 and r²SCAN", "relaxation_energy_eV": {"HSE06": 1.01, "DD-r²SCAN": 1.17, "HISS": 1.27, "r²SCAN": 0.4}, "phonon_energy_meV": {"HSE06": 27, "DD-r²SCAN": 27, "HISS": 28, "r²SCAN": 22}, "Huang_Rhys_factor": {"HSE06": 32.0, "DD-r²SCAN": 37.0, "HISS": 40.0, "r²SCAN": 10.0}}, {"charge": -1, "net_spin_μB": 1, "structure_in_HSE06": "One O lies between the sites, with 1 O at 1.30 Å and 1 In at 2.26 Å. One Li lies 0.35 Å from a 5-fold site of Zn, with 4 O at 1.93 to 1.98 Å. A 4-fold site of O is empty, 1.90 Å from the O and 2.33 Å from the Li. A 6-fold site of In is empty, 1.66 Å from the O and 3.85 Å from the Li. The two empty sites are 2.15 Å apart. Those two atoms are 4.06 Å apart. Of the host's other atoms, these have drawn together: In–O from 3.38 to 2.24 Å.", "relaxation_energy_eV": {"HSE06": 1.22, "DD-r²SCAN": 1.29, "HISS": 1.37, "r²SCAN": 0.59}, "phonon_energy_meV": {"HSE06": 32, "DD-r²SCAN": 32, "HISS": 33, "r²SCAN": 31}, "Huang_Rhys_factor": {"HSE06": 34.0, "DD-r²SCAN": 36.0, "HISS": 38.0, "r²SCAN": 14.0}}], "electron_capture": {"reaction": "Li_Zn–v_In(0) + e⁻ → Li_Zn–v_In(-1)", "centre": "neutral", "energy_released_eV": {"HSE06": 1.99, "DD-r²SCAN": 2.37, "HISS": 2.42, "r²SCAN": 1.54}, "barrier_rests_on_an_extended_curve_in": "DD-r²SCAN", "barrier_on_the_curves_eV": {"HSE06": 0.12, "DD-r²SCAN": 0.22, "HISS": 0.2, "r²SCAN": 0.29}, "Marcus's_barrier_eV": {"HSE06": 0.17, "DD-r²SCAN": 0.26, "HISS": 0.23, "r²SCAN": 0.55}, "emitted_light_eV": {"HSE06": 0.77, "DD-r²SCAN": 1.08, "HISS": 1.05, "r²SCAN": 0.95}, "its_width_at_0_K_eV": {"HSE06": 0.5, "DD-r²SCAN": 0.52, "HISS": 0.53, "r²SCAN": 0.42}, "absorbed_light_that_frees_the_carrier_eV": {"DD-r²SCAN": 3.54, "HISS": 3.69}, "direct_multiphonon_cross_section_at_300_K_cm²": {"HSE06": 3e-17, "DD-r²SCAN": 2.8e-18, "HISS": 4.5e-18, "r²SCAN": 1e-18}, "its_range_among_the_hybrids_in_decades": 1.0, "in_HSE06": {"coupling_eV_per_u½Å": 0.034, "coupling_taken_at": "Li_Zn–v_In(0)", "Sommerfeld_factor_at_300_K": 1.0, "coefficient_at_300_K_cm³_per_s": 6.9e-10, "cross_section_cm²": {"150 K": 9.7e-18, "450 K": 6e-17}, "its_activation_energy_near_300_K_eV": 0.05}}, "hole_capture": {"reaction": "Li_Zn–v_In(-1) + h⁺ → Li_Zn–v_In(0)", "centre": "attractive", "energy_released_eV": {"HSE06": 1.03, "DD-r²SCAN": 1.71, "HISS": 1.62, "r²SCAN": 0.25}, "barrier_rests_on_an_extended_curve_in": "HSE06, DD-r²SCAN, HISS and r²SCAN", "barrier_on_the_curves_eV": {"HSE06": 0.0, "DD-r²SCAN": 0.08, "HISS": 0.03, "r²SCAN": 0.02}, "Marcus's_barrier_eV": {"HSE06": 0.0, "DD-r²SCAN": 0.05, "HISS": 0.02, "r²SCAN": 0.03}, "emitted_light_eV": {"DD-r²SCAN": 0.54, "HISS": 0.35}, "absorbed_light_that_frees_the_carrier_eV": {"HSE06": 2.24, "DD-r²SCAN": 3.01, "HISS": 2.99, "r²SCAN": 0.84}, "doubts_on_the_cross_section": "A value over 2.1e-14 cm² passes what s-wave scattering allows at 300 K, so it only shows that the capture is very fast.", "direct_multiphonon_cross_section_at_300_K_cm²": {"HSE06": 1.8e-13, "DD-r²SCAN": 2.4e-14, "HISS": 8.7e-14, "r²SCAN": 5.3e-14}, "its_range_among_the_hybrids_in_decades": 0.9, "in_HSE06": {"coupling_eV_per_u½Å": 0.017, "coupling_taken_at": "Li_Zn–v_In(0)", "Sommerfeld_factor_at_300_K": 18.0, "coefficient_at_300_K_cm³_per_s": 1.5e-06, "cross_section_cm²": {"150 K": 4.2e-13, "450 K": 1.1e-13}, "its_activation_energy_near_300_K_eV": -0.03}}, "agreement_between_methods": {"the_level_lies": {"in the gap's lower half": "HSE06, DD-r²SCAN, HISS and r²SCAN"}, "the_lower_barrier_on_the_curves_is": {"the hole's": "HSE06, DD-r²SCAN, HISS and r²SCAN"}, "the_electron's_capture_is": {"inverted": "HSE06, DD-r²SCAN, HISS and r²SCAN"}, "the_hole's_capture_is": {"inverted": "HSE06, DD-r²SCAN and HISS", "not inverted": "r²SCAN"}, "range_of_λ_among_the_hybrids_as_percent_of_its_mean": 17}, "atoms_in_HSE06": {"orbital_that_takes_the_carrier": "By Löwdin's projections at x = 0.5 and one k-point, which can make like atoms differ, it has 79% on O7 (mostly p), and 3% on the half of the atoms that is furthest from the defect.", "bonds_and_near_distances_that_change_most_Å_from_0_to_-1": ["Zn1–O14 2.214 → 2.439", "In3–O7 2.227 → 2.056", "In4–O7 2.222 → 2.053", "Zn1–O7 2.023 → 1.885", "O9–O8 3.636 → 3.737", "Ga2–O12 2.182 → 2.101", "O9–O10 4.898 → 4.976", "O13–Ga1 2.175 → 2.099", "O10–O7 3.693 → 3.751"], "columns": "atom | place at x = 0, in Å from the defect's middle | move to x = 1, in Å | moments at x = 0 and 1, in μB | Bader charges likewise", "nearest_atoms": ["O1 | -0.28 0.55 -1.53 | 0.00 -0.01 0.00 | 0.53 0.53 | -0.30 -0.30", "Li1 | 0.64 0.14 2.40 | 0.00 -0.01 0.00 | 0.00 0.00 | 0.89 0.89", "O2 | -1.27 1.08 -2.18 | 0.00 -0.01 0.00 | 0.39 0.39 | -0.46 -0.46", "O3 | 2.34 -0.76 2.46 | 0.01 0.00 0.00 | 0.00 0.00 | -1.38 -1.38", "O4 | 0.79 1.98 1.78 | 0.01 -0.01 -0.01 | 0.00 0.00 | -1.37 -1.37", "O5 | -1.05 -0.85 2.33 | -0.01 0.00 0.01 | 0.00 0.00 | -1.37 -1.38", "O6 | 0.73 0.26 4.37 | 0.01 -0.01 0.00 | 0.00 0.00 | -1.36 -1.37", "In1 | 0.79 2.22 -0.45 | 0.00 -0.01 0.00 | 0.01 0.01 | 1.95 1.95", "In2 | 2.41 -0.91 -1.07 | 0.01 0.00 0.00 | 0.00 0.00 | 1.93 1.93", "O7 | -2.80 -1.86 -2.08 | -0.04 -0.02 0.06 | 0.87 0.00 | -0.74 -1.29", "O8 | -1.03 -2.93 0.23 | 0.02 -0.06 0.04 | 0.01 0.00 | -1.31 -1.32", "O9 | -2.84 0.22 0.25 | -0.04 0.03 0.03 | 0.01 0.00 | -1.31 -1.32", "O10 | 0.89 -1.88 -2.12 | 0.02 0.00 -0.01 | 0.01 0.00 | -1.29 -1.30", "O11 | 2.22 1.11 -1.69 | 0.01 0.00 0.00 | 0.03 0.03 | -1.27 -1.28", "In3 | -4.31 -0.79 -0.84 | 0.08 -0.05 -0.09 | 0.01 0.00 | 1.98 1.98", "In4 | -2.62 -3.72 -0.88 | 0.00 0.10 -0.08 | 0.01 0.00 | 1.98 1.97", "Zn1 | -2.63 -1.78 -4.10 | -0.03 -0.02 0.20 | 0.02 0.00 | 1.37 1.35", "O12 | -4.35 -0.86 -4.34 | -0.02 0.00 -0.05 | 0.02 0.00 | -1.33 -1.34", "O13 | -2.72 -3.72 -4.35 | 0.00 -0.02 -0.05 | 0.01 0.00 | -1.33 -1.34", "Ga1 | -2.70 -3.73 -6.52 | 0.00 0.01 0.03 | 0.00 0.00 | 1.98 1.99", "O14 | -2.73 -1.83 -6.31 | -0.01 -0.01 -0.03 | 0.00 0.00 | -1.34 -1.34", "Ga2 | -4.36 -0.85 -6.52 | 0.00 0.00 0.04 | 0.00 0.00 | 1.99 1.99"]}, "curves_in_HSE06": {"columns": "x | Q in u½Å | the cell's energy in eV above its own minimum, of Li_Zn–v_In(0) | of Li_Zn–v_In(-1). Brackets mark a point that the curve leaves out, as one charge's electrons are changing their state there or before it, and a dash one that wasn't obtained.", "points": ["-1.86 | -5.58 | 2.620 | –", "-1.37 | -4.11 | 1.404 | –", "-0.89 | -2.67 | 0.596 | (2.855)", "-0.42 | -1.27 | 0.137 | 1.834", "0.00 | 0.00 | 0.000 | 0.955", "0.25 | 0.75 | 0.048 | 0.555", "0.50 | 1.50 | 0.192 | 0.255", "0.75 | 2.25 | 0.423 | 0.066", "1.00 | 3.00 | (0.694) | 0.000", "1.37 | 4.10 | (1.008) | 0.156", "1.71 | 5.14 | – | 0.621", "2.05 | 6.15 | – | 1.423", "2.38 | 7.15 | – | 2.627"]}, "repeats": {"HSE06_in_84_sites_at_one_k_point": {"note": "A relaxation energy is a rough one, from an extended curve.", "level_above_valence_band_eV": 1.1, "distance_u½Å": 2.76, "relaxation_energies_eV": [1.0, 1.18], "barriers_eV": {"electron": 0.11, "hole": 0.0}}, "HSE06_in_336_sites_at_one_k_point": {"level_above_valence_band_eV": 1.07, "distance_u½Å": 3.01, "relaxation_energies_eV": [0.97, 1.22], "barriers_eV": {"electron": 0.1, "hole": 0.0}, "cross_sections_at_300_K_cm²": {"electron": 5.3e-17, "hole": 1.4e-13}}}, "host_crystal": {"primitive_cell_Å": ["6.6346 0.0248 0.0275", "-1.6479 2.8543 0.0000", "1.6985 0.9806 8.6074"], "supercell_matrix": [[-2, -3, 1], [0, 3, -1], [-1, -3, -1]], "nearest_image_Å": 13.2, "means_over_directions_in_r²SCAN": {"optical_permittivity": 4.05, "static_permittivity": 11.9, "mean_longitudinal_optical_phonon_meV": 70}, "masses_of_one_band_and_valley_in_HSE06": {"electron": {"density_of_states": 0.25, "harmonic_mean": 0.25}, "hole": {"density_of_states": 2.1, "harmonic_mean": 1.7}}}, "notes_on_the_results": {"notes_with_values_in_HSE06_unless_they_name_another_method": ["The search for starts, in HSE06 or r²SCAN, met a state a little under its own lowest Li_Zn–v_In(0), at this charge or another, in which the host had rearranged further or another defect had formed. That state wasn't taken as a start."]}, "run_times": ["HSE06 relaxation and search for lower electronic states in our DFT code, 3 runs (167 atoms): 33 to 37 s each on one H200.", "HSE06 in our DFT code: both charges' relaxations, the points of both curves, and the searches for lower electronic states, 3 runs (83 to 335 atoms): 126 to 890 s each on one H200.", "HSE06 relaxation of the perfect supercell, and band edges in the primitive cell, in our DFT code, 3 runs (84 to 336 atoms): 17 to 28 s each on one H200.", "HSE06 electron–phonon couplings with the band edges in our DFT code, 2 runs (167 to 335 atoms): 239 to 920 s each on one H200.", "DD-r²SCAN in our DFT code: both charges' relaxations, the points of both curves, and the searches for lower electronic states (167 atoms): 382 s on one H200.", "DD-r²SCAN relaxation of the perfect supercell, and band edges in the primitive cell, in our DFT code (168 atoms): 27 s on one H200.", "HISS in our DFT code: both charges' relaxations, the points of both curves, and the searches for lower electronic states (167 atoms): 389 s on one H200.", "HISS relaxation of the perfect supercell, and band edges in the primitive cell, in our DFT code (168 atoms): 41 s on one H200.", "r²SCAN in our DFT code: both charges' relaxations, the points of both curves, and the searches for lower electronic states (167 atoms): 1,381 s on 32 vCPUs (AMD EPYC).", "r²SCAN relaxation of the perfect supercell, and band edges in the primitive cell, in our DFT code (168 atoms): 18 s on 32 vCPUs (AMD EPYC).", "HSE06 search for the two states' crossing in all coordinates, in our DFT code, 2 runs (167 atoms): 478 to 1,363 s each on one H200.", "two points in the RPA on HSE06's orbitals in our DFT code, in the small cell, 2 runs (83 atoms): 243 to 272 s each on one H200."]}